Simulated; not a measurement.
{"capacitor": "A film of wurtzite GaN (0001), 8 cation planes thick, at the polar bulk's lattice, between Zr-ended ZrN(111) electrodes", "model": "It's a periodic stack at 0 K, which starts as one domain with abrupt, coherent interfaces, though the search may move their outermost anions. One slab of the electrode joins the film's top to the next image's bottom, which shorts the capacitor. The cell's area is 8.8 Å², each plane has 1 of the film's cations, and the electrodes are strained onto it. Unless a change is named, the film starts stoichiometric, in whole bilayers. Polarisation is counted from the flat, layered form's, so it points to the metal-polar face.", "method": "Plane-wave PAW DFT in VASP 6.6.1 at 520 eV, with 16 irreducible k-points, Gaussian smearing of 0.15 eV and no spin. For each face the learned potential PET-MAD proposed structures, from a basin-hopping search of the registry and the outermost atoms' places, at one orientation of the electrode. Where it found several low ones, they were ranked by three DFT steps each, in a film of 6 cation planes whose middle was held as in the bulk. The whole stack's atoms and its third cell vector were then relaxed in r²SCAN+rVV10, with PET-MAD proposing the steps. Every other method is a single point on that structure. A barrier is the distance from the Fermi level to the film's band edge, extrapolated to its outermost cations along the straight line of the electrostatic potential at its middle's atoms, whose slope is the field. In a polar (001) fluorite that line is fitted with a tail from each face, which falls to 31% a plane, so its field is the one that the middle would have without the faces' distortions. r²SCAN+rVV10's edges are those of a crystal that repeats the film's middle, on a Γ-centred mesh and without spin–orbit coupling. Each other method's edges are those, moved by its difference from r²SCAN+rVV10 in the bulk. r²SCAN+rVV10, PBEsol, LDA and RPBE, whose gaps are too small, are each self-consistent in the whole stack. The values with HSE06's edges keep r²SCAN+rVV10's potential and Fermi level in the stack. The polarisation is the Berry phase of the crystal that repeats the middle, and the displacement field adds the electrons' response to the film's field, by PBEsol's optical permittivity. A layer's offset is null where it lacks a fifth or more of the bulk's anions. A contact is a pair within 1.2 times the sum of its covalent radii, and isn't a bond where anions lie between two metals.", "known_errors": "These ideal interfaces miss our marks against measured ones, which are rough, oxidised and full of defects. Our 52 barriers with HSE06's edges are a mean of 0.6 eV (28%) off, counting three that we couldn't calculate as wholly wrong, and their changes between electrodes 0.47 eV (94%), with 71% of signs right. In GaN the Fermi level always came out too near the valence band, by up to 1.2 eV. In our own tests, HSE06 in the whole stack differed from its edges alone by a mean of 0.15 eV, and by up to 0.7 (25%). An electrode twice as thick moved two stacks' barriers by up to 0.07 eV (3%), and Quantum ESPRESSO matched VASP's PBEsol barriers to a mean of 0.01 eV (under 1%). The barriers' changes on switching also miss our mark. Eight are a mean of 0.7 eV (130%) from measured ones, which is worse than guessing no change. SrRuO₃'s screening length on BaTiO₃ is 2.1 and 3.4 times two measured ones. An electrode twice as thick moved two stacks' changes by 0.05 eV (14 and 10%). Faces of nearly the same energy can have very different barriers, and the search can miss a lower one. Between HfO₂, Hf₀.₅Zr₀.₅O₂ and ZrO₂ on one electrode, beyond the usual shift between those films, 30% of the barriers differed by over 0.25 eV (14% of their mean), and the worst by 2.5 eV, which can reverse the change on switching. So such a difference may come from the face that was found, and not from the film or electrode.", "numerical_checks": "The relaxation took 7 DFT points, and left a largest force of 0.028 eV/Å. A single point with spin ended with no moment over 0.05 µB. A finer k-mesh moves PBEsol's barriers by up to 0.044 eV (2.3% of its gap), and the voltage across the film from 1.476 to 1.459 V (by 1%).", "doubts": ["Some of these results are doubtful; see the notes after them."], "the_film's_bulk": {"lattice": "stress-free", "atoms_in_its_cell": 4, "that_cell's_r²SCAN+rVV10_edges_A": [3.181, 3.181, 5.181], "angles_deg": [90.0, 90.0, 120.0], "gaps_eV": {"r²SCAN+rVV10": 2.32, "PBEsol": 1.91, "LDA": 1.96, "RPBE": 2.01, "TASK": 3.0, "HSE06": 3.25}, "the_polar_phase's_r²SCAN+rVV10_polarisation_across_the_film_uC_per_cm2": 133.9, "its_PBEsol_optical_permittivity": 5.9}, "the_electrodes": {"crystal": "rock-salt ZrN", "face": "Zr-ended ZrN(111)", "r²SCAN+rVV10_bulk_a_b_c_A": [4.577, 4.577, 4.577], "principal_strains_to_fit_the_film_percent": [-1.7, -1.7], "atomic_planes": 7, "atoms_in_its_first_plane": {"Zr": 1}}, "on_switching": {"about": "The downward state is the upward one inverted. Each polarity has its own lowest interfaces, so these include any change in their bonding or registry, which a real electrode may not follow. The effective screening length is ε₀ times the barrier's change over the displacement field's, and is negative where that bonding outweighs the imperfect screening.", "either_electrode": {"electron_barrier_with_the_polarisation_pointing_away_less_towards_it_eV": {"r²SCAN+rVV10": -1.85, "PBEsol": -1.48, "LDA": -1.49, "RPBE": -1.55, "the_methods_agree_in_sign": "yes", "PBEsol_on_a_finer_k-mesh": -1.46}, "r²SCAN+rVV10_effective_screening_length_A": -0.057}}, "polarised_upwards": {"outcome": "It stays polar, with 103% of the bulk's polarisation across its middle.", "between_the_outermost_cation_planes_A": 18.05, "barriers_at_the_bottom_and_top_eV": {"HSE06's edges on r²SCAN+rVV10's line-up": {"for_electrons": [-0.63, 1.22], "for_holes": [3.84, 1.99]}, "r²SCAN+rVV10": {"for_electrons": [-1.0, 0.85], "for_holes": [3.28, 1.43]}, "PBEsol": {"for_electrons": [-0.94, 0.54], "for_holes": [2.81, 1.33]}, "LDA": {"for_electrons": [-0.92, 0.57], "for_holes": [2.84, 1.36]}, "RPBE": {"for_electrons": [-0.92, 0.63], "for_holes": [2.9, 1.35]}, "PBEsol_on_a_finer_k-mesh": {"for_electrons": [-0.89, 0.57], "for_holes": [2.76, 1.3]}}, "upward_field_in_the_film_MV_per_cm": {"r²SCAN+rVV10": 10.2, "PBEsol": 8.2, "LDA": 8.2, "RPBE": 8.6}, "r²SCAN+rVV10_in_the_middle": {"upward_polarisation_of_its_structure_at_no_field_uC_per_cm2": 138.2, "upward_displacement_field_uC_per_cm2": 143.6, "strain_across_the_film_percent": 0.1}, "r²SCAN+rVV10_cation_planes_from_the_bottom": {"height_A": [0.0, 2.59, 5.19, 7.78, 10.37, 12.96, 15.59, 18.05], "cations'_offset_above_their_layer's_anions_A": [0.75, 0.66, 0.66, 0.66, 0.66, 0.66, 0.69, -0.99], "that_offset_in_the_bulk_A": [0.64, 0.64, 0.64, 0.64, 0.64, 0.64, 0.64, 0.64], "states_at_the_Fermi_level_per_eV_and_cation": [0.1, 0.017, 0.0067, 0.0026, 0.0012, 0.0017, 0.0091, 0.024], "cations'_mean_Bader_charge_e": [1.53, 1.61, 1.61, 1.62, 1.62, 1.62, 1.25, 0.89]}, "r²SCAN+rVV10_interfaces": {"bottom": {"outermost_cations_to_the_electrode's_first_plane_A": 2.46, "that_plane's_buckling_A": 0.0, "outermost_non-metals'_heights_beyond_those_cations_A": {"N": [0.75]}, "contacts_from_the_film_to_the_electrode": [{"pair": "N–Zr", "per_nm2": 34.2, "shortest_and_mean_A": [2.5, 2.51]}, {"pair": "Ga–Zr", "per_nm2": 34.2, "shortest_and_mean_A": [3.06, 3.07]}], "Bader_charge_of_the_electrode's_nearer_half_e_per_nm2": 7.11, "outermost_non-metals'_mean_Bader_charges_e": {"N": -1.74}, "search": "PET-MAD relaxed 192 structures, and DFT tried 2. In J/m² over the chosen one they had 0.00, 0.29 in r²SCAN+rVV10, roughly, and 0.00, 0.29 on PET-MAD."}, "top": {"outermost_cations_to_the_electrode's_first_plane_A": 2.53, "that_plane's_buckling_A": 0.0, "outermost_non-metals'_heights_beyond_those_cations_A": {"N": [0.99]}, "contacts_from_the_film_to_the_electrode": [{"pair": "N–Zr", "per_nm2": 34.2, "shortest_and_mean_A": [2.4, 2.4]}, {"pair": "Ga–Zr", "per_nm2": 34.2, "shortest_and_mean_A": [3.13, 3.13]}], "the_film_is_reconstructed_here": "Its last bilayer has flipped over, with N outside its cations, and its outermost cations lie up to 1.8 Å from the bulk's sites.", "Bader_charge_of_the_electrode's_nearer_half_e_per_nm2": 8.92, "outermost_non-metals'_mean_Bader_charges_e": {"N": -1.74}, "search": "PET-MAD relaxed 192 structures, and DFT tried 3. In J/m² over the chosen one they had 0.00, 0.13, 0.13 in r²SCAN+rVV10, roughly, and 0.00, 0.01, 0.09 on PET-MAD."}}, "r²SCAN+rVV10_structure": {"formula": "Ga8N11Zr4", "cell_A": [[3.181, 0.0, 0.0], [-1.591, 2.755, 0.0], [1.602, -0.923, 31.052]], "atoms_x_y_z_A": "Zr -1.58 2.75 -5.12; N 1.61 0.91 -3.78; Zr 0.03 1.83 -2.46; N 1.60 0.91 -0.75; Ga -1.57 2.75 0.00; N 3.18 0.00 1.93; Ga 1.59 0.92 2.59; N 1.58 0.92 4.52; Ga 3.17 0.01 5.19; N 3.17 0.01 7.12; Ga 1.58 0.93 7.78; N 1.58 0.92 9.71; Ga 3.17 0.01 10.37; N -1.59 2.75 12.30; Ga 1.60 0.92 12.96; N 1.60 0.91 14.90; Ga -1.58 2.75 15.59; Ga -1.57 2.75 18.05; N 0.02 1.83 19.04; Zr 1.61 0.91 20.59; N 0.03 1.83 21.94; Zr -1.56 2.75 23.23; N 1.62 0.91 24.59"}}, "notes_on_the_results": {"doubts": ["In this stack, in r²SCAN+rVV10 a band edge at a face is past the Fermi level, so carriers have spilled into the film. "]}, "run_times": ["r²SCAN+rVV10 relaxation of the film's bulk crystal in VASP (4 atoms): 376 s on 32 vCPUs (AMD EPYC).", "r²SCAN+rVV10, PBEsol, LDA, RPBE, TASK band edges of the film's bulk crystal in VASP (4 atoms): 32 s on 32 vCPUs (AMD EPYC).", "HSE06 band edges of the film's bulk crystal in VASP (4 atoms): 191 s on 32 vCPUs (AMD EPYC).", "r²SCAN+rVV10 Berry phases and PBEsol optical permittivity of the film's bulk crystal in VASP (4 atoms): 230 s on 32 vCPUs (AMD EPYC).", "r²SCAN+rVV10 relaxation of an electrode's bulk crystal in VASP (8 atoms): 993 s on 16 vCPUs (AMD EPYC).", "search for an interface's structure with the learned potential PET-MAD, 2 runs (15 atoms): 42 to 48 s each on 32 vCPUs (Intel Xeon).", "first relaxation of a capacitor with the learned potential PET-MAD, 5 runs (19 to 23 atoms): 14 to 16 s each on 8 vCPUs (AMD EPYC).", "r²SCAN+rVV10 relaxation of a capacitor in VASP, with steps from PET-MAD, 5 runs (19 to 23 atoms): 393 to 817 s each on 32 vCPUs (AMD EPYC, Intel Xeon).", "r²SCAN+rVV10 single point of a capacitor in VASP, with Bader charges by critic2 (23 atoms): 215 s on 32 vCPUs (Intel Xeon).", "PBEsol, LDA, RPBE single points of a capacitor in VASP (23 atoms): 149 s on 32 vCPUs (AMD EPYC).", "PBEsol single point of a capacitor in VASP (23 atoms): 115 s on 32 vCPUs (Intel Xeon).", "r²SCAN+rVV10 single point of a capacitor with spin in VASP (23 atoms): 367 s on 32 vCPUs (AMD EPYC).", "single points of a capacitor in VASP, with no result: 312 s on 32 vCPUs (AMD EPYC).", "r²SCAN+rVV10 band edges and Berry phase of a crystal that repeats the film's middle in VASP (4 atoms): 37 s on 32 vCPUs (Intel Xeon)."]}